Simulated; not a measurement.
{"formula": "Ba2V2Te2O11", "space_group": "P2_1/m", "property": "band gap", "method": {"name": "HSE06, without phonons or spin–orbit coupling, but for the values that name the coupling", "program": "dft"}, "notes": ["The change that spin–orbit coupling makes to the gap is from HSE06 made self-consistent with it.", "Coordinates of k are in the reciprocal axes of the conventional cell."], "values": {"band_gap_eV": 4.58, "gap_type": "indirect, but nearly direct", "valence_top_at": "zone-boundary point k = (0.5, 0, 0)", "conduction_bottom_at": "zone-boundary point k = (0.5, 0, −0.5)", "least_direct_gap_eV": 4.61, "least_direct_gap_at": "zone-boundary point k = (0.5, 0, −0.5)", "band_gap_with_spin_orbit_eV": 4.57, "least_direct_gap_with_spin_orbit_eV": 4.6}, "structure": {"cell": {"a": 7.525, "b": 7.684, "c": 9.629, "beta": 93.81}, "sites": [["Ba", "2e", 0.1313, 0.25, 0.3556], ["Ba", "2e", 0.8662, 0.25, 0.9275], ["V", "2e", 0.3887, 0.25, 0.0754], ["V", "2e", 0.6854, 0.25, 0.5131], ["Te", "4f", 0.289, 0.0359, 0.7382], ["O", "2e", 0.1959, 0.25, 0.6464], ["O", "2e", 0.3385, 0.25, 0.8896], ["O", "2e", 0.4846, 0.25, 0.4346], ["O", "2e", 0.6145, 0.25, 0.1175], ["O", "2e", 0.6787, 0.25, 0.6832], ["O", "4f", 0.082, 0.5195, 0.8195], ["O", "4f", 0.1949, 0.5676, 0.5507], ["O", "4f", 0.2957, 0.0751, 0.1422]], "relaxed_in": "r²SCAN", "starting_structure": "a measured one from the Crystallography Open Database"}, "ground_state": {"method": "r²SCAN", "program": "dft", "energy_above_hull_meV_per_atom": 2, "band_gap_eV": 3.55, "band_gap_with_spin_orbit_eV": 3.54, "magnetic_order": "none"}, "notes_on_the_results": {"on_the_method": {"known_error": "In our tests on 35 oxides of early transition metals to which it gave over 4 eV, HSE06's gap was always wider than the measured one, mostly an edge of absorption, by 1.0 eV on average."}}, "run_times": {"this_property": ["HSE06 single point with band energies, 2 runs (34 atoms): 29 s (8 k-points, bands at 1 k-point) and 55 s (12 k-points, bands at 6 k-points) on 16 vCPUs (AMD EPYC).", "HSE06+SOC single point with band energies (34 atoms, 8 k-points, bands at 1 k-point): 11 min on 8 vCPUs (AMD EPYC).", "Together these used 1.8 vCPU-hours."]}}